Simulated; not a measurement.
{"formula": "HfRh3", "space_group": "Pm-3m", "property": "Bader charges", "method": {"name": "r²SCAN, with Bader's analysis of the density", "program": "our DFT code", "known_error": "In our tests on over 100 crystals, our DFT code's and VASP's mean charges of an element differed by 0.01 e in the median, and by about 0.3 e at most, in perchlorates, where our DFT code's match a calculation with all the electrons."}, "notes": ["A Bader charge is not an oxidation state: in a salt it's usually smaller, and in an alloy it also counts how the atoms share the space.", "Our own script averages the atoms' charges, and gives any maximum of the density on a bond between two like atoms of a non-metal or metalloid to those atoms.", "Electrons between the atoms, as in an electride, count as an atom's unless the density has a maximum there.", "The values leave out spin–orbit coupling."], "structure": {"cell": {"a": 3.916}, "sites": [["Hf", "1a", 0, 0, 0], ["Rh", "3c", 0, 0.5, 0.5]], "relaxed_in": "r²SCAN", "starting_structure": "a measured one from the Crystallography Open Database"}, "values": {"mean_charges_e": {"Hf": 1.79, "Rh": -0.6}, "mean_basin_volumes_Å3": {"Hf": 11.7, "Rh": 16.1}}, "ground_state": {"method": "r²SCAN", "program": "our DFT code", "energy_above_hull_meV_per_atom": 0, "magnetic_order": "none"}, "run_times": {"this_property": ["Our DFT code, r²SCAN single point with Bader charges (4 atoms, 3,456 k-points): 8 s on 4 vCPUs (AMD EPYC)."]}}